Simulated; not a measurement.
{"formula": "KCeGeSe4", "space_group": "P2_1", "property": "band gap and magnetic moments under pressure", "method": {"name": "r²SCAN+rVV10, from cells of slightly less and more volume with the shape and atoms relaxed, at 0 K", "program": "dft", "known_error": "In our tests of r²SCAN on nine mostly stiff crystals without moments, the gap's dE/d ln V was on average 1.0 eV from the measured one and its dE/dP 7 meV per GPa, though a soft crystal's error per GPa can be many times that, and those tests say nothing of a magnet's slopes."}, "notes": ["The remaining notes are on the crystal's structure and ground state.", "r²SCAN leaves the 4f electron of trivalent Ce at the Fermi level, which can make an insulator a metal. A partly filled 4f shell has several states in r²SCAN, and a calculation can end in one that is up to 0.1 eV per atom above the lowest.", "r²SCAN+rVV10 can choose the wrong magnetic order, or give one to a crystal that really has none."], "caution": "Some of these results are doubtful; see the notes after them.", "values": {"gap_slope_with_pressure_meV_per_GPa": -14.7, "gap_slope_with_log_volume_eV": 0.34, "least_direct_gap_slope_with_log_volume_eV": 0.28, "log_moment_slope_with_log_volume": 0.07, "hydrostatic_bulk_modulus_GPa": 23.3}, "structure": {"cell": {"a": 6.866, "b": 7.031, "c": 8.885, "beta": 107.93}, "sites": [["K", "2a", 0.2461, 0, 0.4381], ["Ce", "2a", 0.2659, 0.0106, 0.9431], ["Ge", "2a", 0.2838, 0.4752, 0.1841], ["Se", "2a", 0.0779, 0.4228, 0.9208], ["Se", "2a", 0.0865, 0.4723, 0.3549], ["Se", "2a", 0.4678, 0.732, 0.7656], ["Se", "2a", 0.4886, 0.75, 0.22]], "relaxed_in": "r²SCAN+rVV10", "starting_structure": "a calculated one from the Materials Project"}, "ground_state": {"method": "r²SCAN+rVV10", "program": "dft", "energy_above_hull_meV_per_atom": 0, "band_gap_eV": 0.9, "magnetic_order": "ferromagnetic", "kind_of_order_is_decided_in_this_method": false}, "notes_on_the_results": {"notes": ["With 2% less and more volume (steps of 0.02 in ln V), and the shape and atoms relaxed, in the same magnetic order, the pressure changes by +0.49 and −0.44 GPa, which is a bulk modulus of 23.3 GPa. Each 1% of volume changes a by 0.23%, b by 0.29% and c by 0.45%, and the angles too.", "The r²SCAN+rVV10 gap changes by −7 meV when squeezed and by +7 meV when stretched, so dE/d ln V is 0.34 eV and dE/dP is −14.7 meV per GPa.", "The least direct gap changes by −6 meV when squeezed and by +5 meV when stretched, so its dE/d ln V is 0.28 eV and its dE/dP is −12.0 meV per GPa.", "The integral of the spin density's size, which is 0.16 μB per atom, changes by −0.14% when squeezed and by +0.14% when stretched, so d ln m/d ln V is 0.07. The net moment doesn't change.", "A slope of under 1 eV in the volume is within the method's error, so even its sign is unsure.", "The remaining notes are on the crystal's structure and ground state.", "The magnetic order is undecided, since the lowest states are too close to rank with confidence.", "Beside the open 4f shell of trivalent Ce, the gap in r²SCAN+rVV10 usually opens at the 4f levels, and one of this size was typically a third of HSE06's in our tests."]}, "run_times": {"this_property": ["r²SCAN+rVV10 relaxation in a fixed cell, with its SCF unconverged, 7 runs (14 atoms, 96 k-points, spin-polarised): 5.9 to 7.9 min each on 16 vCPUs (AMD EPYC), summing to 48 min.", "r²SCAN+rVV10 relaxation in a fixed cell, 7 runs (14 atoms, 96 k-points, spin-polarised): from 6.4 min (3 steps) to 16 min (7 steps) on 32 vCPUs (AMD EPYC), summing to 78 min.", "r²SCAN+rVV10 single point with band energies, 3 runs (14 atoms, 96 k-points, spin-polarised): from 7.2 min to 9.3 min (both of those: bands at 40 k-points) on 16 vCPUs (AMD EPYC), summing to 24 min.", "Together these used 61 vCPU-hours."]}}